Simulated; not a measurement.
{"formula": "Fe3Co4", "space_group": "I4/mmm", "property": "magnetic ground state among collinear orders", "method": {"name": "r²SCAN", "program": "dft", "known_error": "On metals of V to Ni other than oxides and halides in our tests, it told rightly whether a magnet has a net moment or is an antiferromagnet in 82 of 96, made strong magnets' net moments 14% too large on average, and gave moments to 13 of 22 that have no magnetic order. Its competing phases and elements may have used one too. Put on one zero, their energies agreed within 0.13 meV per atom in nine of ten, but about one magnetic run in fifty ended in another state."}, "notes": ["The moments are spins alone, and a site's is that within a sphere whose radius is about 0.4 of its atom's shortest bond.", "A label such as Fe1 counts that element's sites, in the structure's order.", "Moments that are too large can reverse the polarisation's sign, as they do in iron.", "In our tests r²SCAN made most magnetic metals' net moments too large, a few by over half. A weak moment can be several times too large, and even a large one may not be real."], "caution": "Some of these results are doubtful; see the notes after them.", "structure": {"cell": {"a": 2.829, "c": 19.811}, "sites": [["Fe", "2a", 0, 0, 0], ["Fe", "4e", 0, 0, 0.1439], ["Co", "4e", 0, 0, 0.2865], ["Co", "4e", 0, 0, 0.4288]], "relaxed_in": "r²SCAN", "starting_structure": "a calculated one from the Alexandria database"}, "values": {"magnetic_order": "ferromagnetic", "kind_of_order_is_decided_in_this_method": true, "net_moment_μB_per_formula_unit": 15.99, "magnetisation_T": 2.35, "site_moments_μB": {"Fe1": 3.06, "Fe2": 3.02, "Co1": 1.96, "Co2": 1.91}, "spin_polarisation_at_fermi_level_percent": -26, "list_of_orders": [{"order": "parallel spins", "energy_meV_per_magnetic_atom": 0}, {"order": "spins opposed in none of the Co1–Fe2 pairs at 2.43 Å, none of the Co2–Fe1 pairs at 2.45 Å, none of the Co2–Fe2 pairs at 2.47 Å and all of the Co1–Co1 pairs at 2.47 Å", "energy_meV_per_magnetic_atom": 95}, {"order": "spins opposed in none of the Co1–Fe2 pairs at 2.43 Å, none of the Co2–Fe1 pairs at 2.45 Å, all of the Co2–Fe2 pairs at 2.47 Å and none of the Co1–Co1 pairs at 2.47 Å", "energy_meV_per_magnetic_atom": 247}, {"order": "spins opposed in all of the Co1–Fe2 pairs at 2.43 Å, none of the Co2–Fe1 pairs at 2.45 Å, none of the Co2–Fe2 pairs at 2.47 Å and all of the Co1–Co1 pairs at 2.47 Å (0.8 to 2.0 μB on Co)", "energy_meV_per_magnetic_atom": 326}]}, "ground_state": {"method": "r²SCAN", "program": "dft", "energy_above_hull_meV_per_atom": 0}, "notes_on_the_results": {"notes": ["By their coarse meshes of k-points, the list's energies can be several meV off.", "The polarisation is averaged over about 0.1 eV, and is negative since it favours the minority spin.", "This is the lowest state found from 35 collinear starts. The list's distances and energies, per Fe or Co atom, are from rougher runs with fewer k-points, on the structure relaxed from parallel spins. With the two compared states relaxed and with the full k-points, the best other state lies 93 meV per Fe or Co atom higher. The list leaves out further states, from +249 up."]}}